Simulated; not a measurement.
{"formula": "ZnAs2", "space_group": "P2_1/c", "property": "the gap in a hybrid whose exact exchange follows the crystal's screening at every distance", "method": {"name": "a range-separated dielectric-dependent hybrid, starting from the crystal as relaxed in r²SCAN", "program": "dft", "run_in": "DD-RSH-CAM with spin–orbit coupling", "in_general": "DD-RSH-CAM (Chen et al., 2018, Phys. Rev. Materials 2, 073803) has full exact exchange at short range, and at long range a share 1/ε∞, by r²SCAN. Elements beyond Ni bring spin–orbit coupling, except beside some lanthanides. Zero-point motion is omitted. On 37 semiconductors without O or Cu, at measured cells, its mean error was 0.16 eV, and plain HSE06's 0.22. Many oxides' gaps are 0.5 to 1 eV too wide. The DFT code gives the permittivity, the screening and the levels. Our own scripts fit the range, and find the band edges, taking levels between the k-mesh's points from a like hybrid of shorter range."}, "notes": ["The DFT code calculated the crystal as relaxed in r²SCAN, with no atom moved, and made its orbitals self-consistent in the dielectric-dependent hybrid DD-RSH-CAM. Here its share of exact exchange falls from 100% at short range to 8.7% at long range, and the rest is PBE's. The share is half way down when two electrons are 0.40 Å apart."], "values": {"band_gap_by_DD-RSH-CAM_in_eV": 0.91, "excess_of_the_least_direct_gap_over_the_band_gap_by_DD-RSH-CAM_in_eV": 0, "electronic_permittivity_by_r²SCAN": 11.45, "inverse_range_of_the_screening_in_Å⁻¹": 1.18}, "structure": {"cell": {"a": 9.274, "b": 7.69, "c": 8.015, "beta": 102.48}, "sites": [["Zn", "4e", 0.0817, 0.2493, 0.3946], ["Zn", "4e", 0.3888, 0.6002, 0.2232], ["As", "4e", 0.067, 0.7442, 0.8924], ["As", "4e", 0.2377, 0.5127, 0.4329], ["As", "4e", 0.2434, 0.5082, 0.9364], ["As", "4e", 0.3852, 0.5759, 0.7194]], "relaxed_in": "r²SCAN", "starting_structure": "a measured one from the Crystallography Open Database"}, "notes_on_the_results": {"notes": ["The share at long range is the inverse of the electronic permittivity, which by perturbation theory in r²SCAN is 11.5, the mean of the principal values 10.4, 10.9 and 13.1.", "The inverse range, μ = 1.18 Å⁻¹, is fitted to the screening, as calculated at 1268 wavevectors in the random-phase approximation on r²SCAN's bands.", "Band gap in DD-RSH-CAM, with spin–orbit coupling: 0.91 eV, direct, at Γ. Without the coupling the band gap is 0.93 eV. The change that the coupling makes was found on a coarser k-mesh."]}, "run_times": {"this_calculation": ["r²SCAN DFPT permittivity and Born charges with their ground state (24 atoms, 72 k-points, further k-points of its own for the field's response): 11 min on 16 vCPUs (AMD EPYC).", "RPA@r²SCAN dielectric matrix at one q-point with its ground state (24 atoms, 1 k-point, 2,328 empty bands, 100 eV screening cutoff): 48 s on 16 vCPUs (AMD EPYC).", "DD-RSH-CAM single point (24 atoms, 30 k-points): 3.9 min on 32 vCPUs (AMD EPYC).", "DD-RSH-CAM single point (24 atoms, 8 k-points): 2.1 min on 16 vCPUs (AMD EPYC).", "DD-RSH-CAM's screened stand-in single point with band energies (24 atoms, 30 k-points, bands at 3 k-points): 4.3 min on 32 vCPUs (AMD EPYC).", "DD-RSH-CAM's screened stand-in single point with band energies (24 atoms, 8 k-points, bands at 3 k-points): 3.6 min on 16 vCPUs (AMD EPYC).", "r²SCAN+SOC single point with band energies (24 atoms, 24 k-points, with a search for the band edges over many further k-points): 29 s on 16 vCPUs (AMD EPYC).", "DD-RSH-CAM+SOC single point (24 atoms, 8 k-points): 17 min on 32 vCPUs (Intel Xeon).", "Together these used 18 vCPU-hours."]}}